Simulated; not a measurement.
{"formula": "Li2HgSI2", "space_group": "Cmc2_1", "property": "effective masses", "method": {"name": "r²SCAN+rVV10 without spin–orbit coupling or phonons, as the bare bands' conductivity masses, averaged over each edge's carriers at 300 K", "program": "The DFT code and BoltzTraP2 26.3.1", "known_error": "In our tests against HSE06 with spin–orbit coupling, r²SCAN's mean masses were 8% off for the electrons of 12 semiconductors and 13% off for the holes of nine, which were mostly too light."}, "notes": ["A carrier's mass is the harmonic mean over directions.", "The distance to the next band is the least at one k-point, among the states within 0.1 eV of the edge.", "Spin–orbit coupling on its heavy atoms can change the masses markedly.", "The remaining notes are on the crystal's structure and ground state.", "The gap in r²SCAN+rVV10 is typically 20 to 30% too narrow, by our tests.", "With spin–orbit coupling a gap in r²SCAN+rVV10 is usually too narrow, so it needn't be nearer the real one than the gap without."], "structure": {"cell": {"a": 13.438, "b": 7.392, "c": 7.085}, "sites": [["Li", "8b", 0.1616, 0.1564, 0], ["Hg", "4a", 0, 0.4759, 0.3608], ["S", "4a", 0, 0.2898, 0.0895], ["I", "8b", 0.1599, 0.1993, 0.6078]], "relaxed_in": "r²SCAN+rVV10", "starting_structure": "a calculated one, made by putting other elements into a structure from the Materials Project or the Crystallography Open Database and relaxing it with the learned potential PET-OMat"}, "values": {"electron_mass_mₑ": 0.79, "electron_masses_by_direction_mₑ": {"along c": 0.64, "along b": 0.69, "along a": 1.3}, "electron_density_of_states_mass_mₑ": 0.76, "effective_density_of_conduction_states_at_300_K_per_cm3": 1.6e+19, "conduction_bottom_at": "Γ", "distance_to_the_next_conduction_band_eV": 0.24, "hole_mass_mₑ": 2.6, "hole_masses_by_direction_mₑ": {"along a": 1.4, "along c": 4.4, "along b": 4.6}, "hole_density_of_states_mass_mₑ": 5.2, "effective_density_of_valence_states_at_300_K_per_cm3": 2.9e+20, "valence_top_at": "Γ", "distance_to_the_next_valence_band_eV": 0.0}, "ground_state": {"method": "r²SCAN+rVV10", "program": "dft", "energy_above_hull_meV_per_atom": 0, "magnetic_order": "none"}, "run_times": {"this_property": ["r²SCAN+rVV10 single point with band energies, 5 runs (12 atoms, 36 k-points): from 21 s (bands at 36 k-points) to 49 s (bands at 320 k-points) on 16 vCPUs (Intel Xeon), summing to 2.8 min.", "r²SCAN+rVV10 single point with band energies, 2 runs (12 atoms, 36 k-points): 16 s (bands at 1 k-point) and 32 s (bands at 28 k-points) on 4 vCPUs (Intel Xeon).", "BoltzTraP2, band interpolation and Boltzmann transport (12 atoms, 8 bands, 489 irreducible k-points): 18 s on 4 vCPUs (AMD EPYC).", "Together these used 49 vCPU-minutes."]}}